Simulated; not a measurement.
{"formula": "Ca3Cu2Zn2P4", "space_group": "P-3m1", "property": "electric field gradients and quadrupole couplings", "method": {"name": "r²SCAN", "program": "dft", "known_error": "In our tests on 74 crystals, 83 quadrupole couplings of various elements lay typically 10% from the measured ones, and within 25% four times in five, though small ones can be far off."}, "notes": ["The gradients are for atoms at rest. Vzz is the tensor's principal value of largest size. A coupling is the size of eQVzz/h, for the isotope's tabulated quadrupole moment Q (Stone, IAEA, INDC(NDS)-0833, 2021). A site's number counts its element's sites in the structure's order."], "caution": "The crystal's structure or ground state is in some doubt; see the notes after the results.", "values": {"sites": {"Ca1": {"Vzz_1e21_V_per_m2": -0.61, "asymmetry": 0.0, "isotope": "43Ca", "quadrupole_coupling_size_MHz": 0.6, "highest_NQR_line_MHz": 0.129}, "Ca2": {"Vzz_1e21_V_per_m2": -0.33, "asymmetry": 0.0, "isotope": "43Ca", "quadrupole_coupling_size_MHz": 0.328, "highest_NQR_line_MHz": 0.07}, "Cu": {"Vzz_1e21_V_per_m2": 11.5, "asymmetry": 0.0, "Vzz_axis": "along c", "isotope": "63Cu", "quadrupole_coupling_size_MHz": 60.9, "highest_NQR_line_MHz": 30.5}, "Zn": {"Vzz_1e21_V_per_m2": 1.68, "asymmetry": 0.0, "isotope": "67Zn", "quadrupole_coupling_size_MHz": 4.95, "highest_NQR_line_MHz": 1.49}, "P1": {"Vzz_1e21_V_per_m2": -0.44, "asymmetry": 0.0}, "P2": {"Vzz_1e21_V_per_m2": -1.17, "asymmetry": 0.0}}}, "structure": {"cell": {"a": 4.014, "c": 14.676}, "sites": [["Ca", "1a", 0, 0, 0], ["Ca", "2c", 0, 0, 0.268], ["Cu", "2d", "1/3", "2/3", 0.1352], ["Zn", "2d", "1/3", "2/3", 0.5621], ["P", "2d", "1/3", "2/3", 0.3904], ["P", "2d", "1/3", "2/3", 0.8658]], "relaxed_in": "r²SCAN", "starting_structure": "a measured one from the Crystallography Open Database"}, "ground_state": {"method": "r²SCAN", "program": "dft", "energy_above_hull_meV_per_atom": 0, "magnetic_order": "none"}, "notes_on_the_results": {"notes": ["By Löwdin's projections, Cu's d orbitals hold 9.74 electrons, and dxy + dx²−y² − (dxz + dyz)/2 − dz² is −0.04, with z along the axis of Vzz. These counts move charge from anions to cations, so they compare only between sites with like neighbours, and to about 0.03 electron. A positive imbalance makes Vzz more positive, but uneven p orbitals, which aren't counted, often outweigh it.", "The remaining notes are on the crystal's structure and ground state.", "In r²SCAN, a gap as narrow as this crystal's is often half the real one, or less."]}, "run_times": {"this_property": ["r²SCAN single point with electric field gradients (11 atoms, 225 k-points): 5 s on 4 vCPUs (AMD EPYC).", "r²SCAN single point (11 atoms, 225 k-points): 9 s on 4 vCPUs (AMD EPYC).", "Together these used 56 vCPU-seconds."]}}